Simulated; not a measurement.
{"formula": "ScV0.75As0.25O4", "space_group": "I4_1/amd", "property": "random alloy", "of": {"alloy": "ScV1-xAsxO4", "x": 0.25}, "method": {"name": "r²SCAN on a special quasirandom cell of 96 atoms, at 0 K and without the entropy of mixing; the gap is HSE06's without spin–orbit coupling, self-consistent on one k-point, plus what a dense mesh adds in the end members, and with degenerate band edges averaged", "program": "The DFT code, and icet 4.0 for the arrangement"}, "notes": ["In our tests two codes' mixing energies differed by up to 1.3 meV per atom, which here would be 0.04 eV in the interaction parameter.", "The cell holds only 4 As atoms, so it is a rough stand-in for a random alloy, above all for the bowing.", "The distances are means over each shared site's 4 nearest atoms."], "structure": {"origin_choice": 2, "cell": {"a": 6.765, "c": 6.119}, "sites": [["Sc", "4a", 0, 0.75, 0.125], [{"V": 0.75, "As": 0.25}, "4b", 0, 0.25, 0.375], ["O", "16h", 0, 0.0586, 0.1957]], "relaxed_in": "r²SCAN", "starting_structure": "one between the relaxed ScVO4 and ScAsO4, both begun in the structure of ScVO4, which is a measured one from the Crystallography Open Database"}, "values": {"band_gap_eV": 4.43, "band_gap_with_spin_orbit_eV": 4.43, "gap_type": "direct", "valence_top_at": "Γ", "conduction_bottom_at": "Γ", "bowing_at_this_x_eV": 1.02, "end_members_gaps_in_this_structure_eV": {"ScVO4": 4.16, "ScAsO4": 6.0}, "mixing_energy_meV_per_atom": -0.3, "interaction_parameter_eV_per_shared_site": -0.008, "formation_energy_eV_per_atom": -2.972, "density_g_per_cm3": 3.93, "volume_Å3_per_atom": 11.67, "volume_above_vegards_law_percent": 0.0, "mean_nearest_neighbour_distances_Å": {"V–O": 1.7, "As–O": 1.68}}, "ground_state": {"method": "r²SCAN", "program": "dft", "energy_above_hull_meV_per_atom": 0}, "notes_on_the_results": {"notes": ["The structure is the supercell's average, in ScVO4's symmetry, and the atoms lie up to 0.05 Å from its sites. A learned potential took the relaxation's first steps, and DFT finished it.", "The formation energy is relative to hcp Sc (ferromagnetic in r²SCAN, unlike the real metal; the moments lower that metal by about 40 meV per Sc atom), black As (not its usual form), bcc V and O₂ molecules."], "on_the_method": {"known_error": "In our tests on 35 oxides of early transition metals to which it gave over 4 eV, HSE06's gap was always wider than the measured one, mostly an edge of absorption, by 1.0 eV on average."}}, "run_times": {"this_property": ["r²SCAN single point, 3 runs (12 atoms): from 6 s (4×4×4 k-mesh, spin-polarised) to 9 s (256 k-points) on 4 vCPUs, summing to 21 s.", "r²SCAN relaxation (12 atoms, 4×4×4 k-mesh, 6 steps): 10 s on 4 vCPUs (Intel Xeon Platinum 8259CL).", "r²SCAN single point with band energies, 2 runs (12 atoms, 4×4×4 k-mesh): 7 s (bands at 50 k-points) and 10 s (bands at 3 k-points) on 4 vCPUs.", "The learned potential PET-MAD, first guess at the structure, which DFT may not use (12 atoms): 7 s on 4 vCPUs (AMD EPYC).", "r²SCAN single point, 4 runs (12 atoms): from 7 s (72 k-points, spin-polarised) to 10 s (256 k-points) on 4 vCPUs (Intel Xeon), summing to 34 s.", "r²SCAN relaxation, 3 runs (12 atoms): from 3 s (45 k-points, 2 steps) to 10 s (4×4×4 k-mesh, 6 steps) on 4 vCPUs (Intel Xeon), summing to 19 s.", "r²SCAN relaxation (96 atoms, 2×2×2 k-mesh, 5 steps): 54 s on 16 vCPUs (Intel Xeon).", "r²SCAN single point with band energies, 4 runs (12 atoms): from 3 s (4×4×4 k-mesh, bands at 3 k-points) to 6 s (2×2×2 k-mesh, bands at 3 k-points) on 4 vCPUs (Intel Xeon), summing to 20 s.", "r²SCAN single point with band energies (96 atoms, 1 k-point, bands at 2 k-points): 15 s on 16 vCPUs (Intel Xeon).", "The learned potential PET-MAD, relaxations of the shaken end members, with the choice of their supercell (96 atoms): 44 s on 4 vCPUs (AMD EPYC).", "HSE06 single point with band energies, 4 runs (12 atoms, bands at 3 k-points): from 9 s (32 k-points) to 15 s (2×2×2 k-mesh) on 16 vCPUs (Intel Xeon), summing to 47 s.", "icet and the learned potential PET-MAD, search for a special quasirandom structure, and its relaxation to start DFT from (96 atoms): 41 s on 4 vCPUs (AMD EPYC).", "r²SCAN+SOC single point with band energies, 2 runs (12 atoms, 2×2×2 k-mesh, bands at 3 k-points): 10 to 11 s each on 4 vCPUs (Intel Xeon).", "HSE06 single point with unfolded bands (96 atoms, 1 k-point, bands at 2 k-points): 7.2 min on 16 vCPUs (Intel Xeon).", "Together these used 2.7 vCPU-hours.", "Its runs, timed or not, include those on its pure end members."]}}